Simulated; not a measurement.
{"material": "TiAl₂ on AlP(001)", "family": "metallic compounds on III–V and II–VI semiconductors", "design": {"semiconductor": "AlP", "face": "(001)", "contact": "TiAl2"}, "name": "TiAl₂ on AlP(001)", "semiconductor": "AlP", "semiconductor_face": "(001)", "contact": "TiAl2", "contact_structure": "relaxed from COD 1528043", "contact_space_group": "Cmmm", "spin": "none, so any magnetic order is left out", "terminating_element": null, "segregated_element": null, "method": "Periodic cells of alternating semiconductor and contact, each with two interfaces and its own orientation of the contact, which takes the strain. The learned potential PET-MAD chose each cell's endings and arrangement. Our DFT code then relaxed all but the semiconductor's middle in r²SCAN (PAW, 480 eV). A barrier joins r²SCAN's Fermi level to the bulk's HSE06 band edges through the electrostatic potential in that middle, with spin–orbit coupling in the valence edge. It and the interface energy are means of the cell's two interfaces. The interface energy is against the bulk semiconductor and the strained contact, whose strain energy is the learned potential's, at the chemical potentials given, which are in the middle of any range that is left free, and against the pure element for any added atoms. That with no reservoir has each cell at the potentials that favour it least, of those that the two crystals allow. A relaxation has settled once its forces are under 0.12 eV/Å and the next step promises under 0.03 eV, or once they are under 0.35 eV/Å and two steps have gained under 0.03 eV.", "check_against_measurements": {"summary": "This method failed its comparison with measurements on such contacts. Against 47 published barriers of cleanly laid contacts on III–V crystals, nearly all pure metals and two on an antimony-covered face, it was 0.30 eV off (root mean square), and 0.19 eV too low on average. The difference between two contacts on one crystal was 0.22 eV off, which is worse than the 0.17 eV of predicting none, though the difference between two semiconductors under one metal did beat that. These compounds, the ordered alloys and interface energies are unchecked. So these values are this method's, and aren't known to be a real contact's.", "properties": {}}, "notes": ["every interface is clean and at 0 K; the search lets the outer 3 to 4 Å of each crystal mix, which for a reactive metal can take up most or all of the contact, as that may be only 11 Å thick", "the search is short and can miss the lowest arrangement, and the barriers have no image lowering or band bending", "the k-mesh is shifted to leave out the zone's centre, so states at a band's very edge aren't sampled; a negative barrier means that the Fermi level lies in the band, and its size is rough", "VASP supplied the band edges' small steps from the k-mesh to the true extrema, and the spin–orbit shift"], "electron_barrier_eV": 0.51, "hole_barrier_eV": 1.75, "hse06_band_gap_eV": 2.26, "interface_energy_J_per_m2": 0.97, "interface_energy_with_no_reservoir_J_per_m2": 1.53, "values_are": "means over the cells", "cells_without_a_result": 0, "barrier_standard_error_eV": 0.12, "barrier_standard_error_is": "from the difference between a cell's two interfaces", "chemical_potentials_against_the_elements_eV": {"Al": -0.36, "P": -1.14, "Ti": -0.71}, "cells": [{"contact_face": "(001)", "contact_strains_percent": [-1.1, -3.9], "area_angstrom2": 89.8, "formula": "Al98P55Ti33", "electron_barrier_eV": 0.5, "hole_barrier_eV": 1.75, "interface_energy_J_per_m2": 0.9, "k_mesh": [4, 2, 1], "largest_force_eV_per_angstrom": 0.052, "relaxation_settled": true, "thickest_mixed_layer_angstrom": 0.3, "contact_atoms": 83, "contact_atoms_over_3.6_angstrom_from_the_semiconductors": 56, "structure_from_the_learned_potential": {"lattice_angstrom": [[7.738, 0.0, 0.0], [0.0, 11.608, 0.0], [1.939, 1.931, 37.524]], "species": ["Al", "Al", "Al", "Al", "Al", "Al", "Al", "Al", "Al", "Al", "Al", "Al", "Ti", "Ti", "Ti", "Ti", "Ti", "Ti", "Ti", "Ti", "Al", "Ti", "Al", "Al", "P", "P", "P", "P", "P", "P", "Al", "Al", "Al", "Al", "Al", "Al", "P", "P", "P", "P", "P", "P", "Al", "Al", "Al", "Al", "Al", "Al", "P", "P", "P", "P", "P", "P", "Al", "Al", "Al", "Al", "Al", "Al", "P", "P", "P", "P", "P", "P", "Al", "Al", "Al", "Al", "Al", "Al", "P", "P", "P", "P", "P", "P", "Al", "Al", "Al", "Al", "Al", "Al", "P", "P", "P", "P", "P", "P", "Al", "Al", "Al", "Al", "Al", "Al", "P", "P", "P", "P", "P", "P", "Al", "Al", "Al", "Al", "Al", "Al", "P", "P", "P", "P", "P", "P", "Al", "Al", "Al", "Al", "Al", "Al", "P", "P", "P", "P", "P", "P", "Al", "Al", "Ti", "Ti", "Ti", "Ti", "Ti", "Ti", "Ti", "Ti", "Al", "P", "Al", "Al", "Al", "Al", "Al", "Al", "Al", "Al", "Al", "Al", "Al", "Al", "Ti", "Ti", "Ti", "Ti", "Al", "Al", "Al", "Al", "Ti", "Ti", "Ti", "Ti", "Al", "Al", "Al", "Al", "Al", "Al", "Al", "Al", "Al", "Al", "Al", "Al", "Ti", "Ti", "Ti", "Ti", "Al", "Al", "Al", "Al", "Ti", "Ti", "Ti", "Ti"], "cartesian_positions_angstrom": [[3.866, 5.735, -14.029], [0.002, 5.735, -14.029], [0.002, 9.742, -14.029], [3.866, 9.742, -14.029], [5.805, 3.909, -14.03], [5.804, 11.567, -14.031], [0.044, 1.934, -14.006], [3.825, 1.934, -14.006], [1.935, 3.874, -13.974], [5.804, 7.738, -13.98], [1.934, 11.602, -13.974], [1.935, 7.738, -13.966], [3.92, 3.795, -12.018], [7.694, 3.796, -12.017], [3.919, 0.072, -12.018], [7.693, 0.072, -12.018], [5.806, 5.886, -12.004], [5.805, 9.59, -12.006], [1.936, 9.626, -12.0], [1.937, 5.848, -11.997], [5.807, 1.934, -12.001], [1.936, 1.935, -11.84], [3.86, 7.738, -11.832], [0.016, 7.738, -11.833], [-0.002, 5.677, -10.32], [3.872, 9.797, -10.321], [-0.002, 9.795, -10.321], [3.872, 5.677, -10.32], [3.888, 1.935, -10.264], [7.722, 1.934, -10.263], [1.935, 5.802, -8.889], [5.804, 5.804, -8.886], [1.935, 9.679, -8.889], [5.804, 9.678, -8.886], [5.805, 1.937, -8.85], [1.936, 1.936, -8.851], [1.934, 7.741, -7.554], [5.803, 7.741, -7.549], [5.804, 3.884, -7.522], [1.934, 3.883, -7.527], [5.803, 11.598, -7.522], [1.934, 11.598, -7.527], [3.866, -0.003, -6.148], [3.867, 3.874, -6.148], [3.867, 7.739, -6.156], [0.001, -0.003, -6.148], [0.002, 3.874, -6.148], [0.0, 7.739, -6.156], [3.869, 1.935, -4.788], [3.869, 5.804, -4.788], [3.869, 9.673, -4.788], [0.0, 1.935, -4.788], [0.0, 5.804, -4.788], [0.0, 9.673, -4.788], [5.804, 9.673, -3.42], [5.804, 1.935, -3.42], [5.804, 5.804, -3.42], [1.935, 9.673, -3.42], [1.935, 1.935, -3.42], [1.935, 5.804, -3.42], [5.804, 11.608, -2.052], [5.804, 3.869, -2.052], [5.804, 7.738, -2.052], [1.935, 11.608, -2.052], [1.935, 3.869, -2.052], [1.935, 7.738, -2.052], [0.0, 7.738, -0.684], [0.0, 0.0, -0.684], [0.0, 3.869, -0.684], [3.869, 7.738, -0.684], [3.869, 0.0, -0.684], [3.869, 3.869, -0.684], [0.0, 9.673, 0.684], [0.0, 1.935, 0.684], [0.0, 5.804, 0.684], [3.869, 9.673, 0.684], [3.869, 1.935, 0.684], [3.869, 5.804, 0.684], [1.935, 5.804, 2.052], [1.935, 9.673, 2.052], [1.935, 1.935, 2.052], [5.804, 5.804, 2.052], [5.804, 9.673, 2.052], [5.804, 1.935, 2.052], [1.935, 7.738, 3.42], [1.935, 11.608, 3.42], [1.935, 3.869, 3.42], [5.804, 7.738, 3.42], [5.804, 11.608, 3.42], [5.804, 3.869, 3.42], [3.869, 3.869, 4.788], [3.869, 7.738, 4.788], [3.869, 0.0, 4.788], [7.738, 3.869, 4.788], [7.738, 7.738, 4.788], [7.738, 0.0, 4.788], [3.869, 5.8, 6.172], [3.87, 9.673, 6.162], [3.868, 1.938, 6.172], [7.738, 5.797, 6.172], [7.739, 9.673, 6.14], [7.737, 1.94, 6.172], [1.921, 9.673, 7.502], [5.819, 9.672, 7.501], [5.802, 1.952, 7.538], [1.934, 1.952, 7.539], [1.936, 5.785, 7.538], [5.803, 5.784, 7.538], [5.824, 7.747, 8.881], [1.922, 7.748, 8.881], [5.818, 11.597, 8.881], [1.917, 11.597, 8.882], [1.942, 3.868, 8.955], [5.788, 3.868, 8.955], [3.874, 7.758, 10.184], [3.868, 11.59, 10.187], [7.736, 0.033, 10.243], [0.005, 7.704, 10.243], [7.736, 3.869, 10.305], [3.866, 3.869, 10.371], [3.874, 9.671, 11.621], [3.874, 5.924, 11.634], [0.005, 9.671, 11.631], [3.872, 1.814, 11.637], [0.002, 5.82, 11.746], [-0.0, 1.914, 11.747], [1.929, 9.672, 13.248], [5.811, 9.672, 13.249], [3.872, 11.54, 13.359], [3.87, 7.799, 13.36], [0.001, 11.564, 13.369], [0.001, 7.774, 13.37], [2.062, 5.593, 13.386], [2.059, 2.135, 13.387], [5.678, 5.592, 13.387], [5.681, 2.135, 13.389], [0.002, 3.866, 13.406], [3.865, 3.862, 13.779], [1.938, 7.668, 15.347], [5.803, 7.669, 15.347], [1.938, 0.062, 15.349], [5.804, 0.062, 15.349], [0.002, 9.668, 15.359], [3.871, 9.669, 15.367], [0.0, 5.868, 15.419], [0.001, 1.864, 15.419], [3.871, 5.877, 15.476], [3.87, 1.856, 15.477], [5.837, 3.867, 15.502], [1.902, 3.867, 15.503], [5.801, 5.701, 17.452], [1.942, 5.701, 17.452], [0.003, 11.496, 17.39], [3.872, 11.482, 17.413], [0.002, 3.865, 17.473], [3.871, 3.865, 17.479], [1.932, 9.668, 17.408], [5.811, 9.668, 17.408], [5.802, 2.029, 17.452], [1.942, 2.028, 17.452], [0.003, 7.84, 17.391], [3.872, 7.854, 17.414], [5.808, 3.865, 19.47], [1.936, 3.865, 19.47], [0.003, 9.669, 19.441], [3.872, 9.669, 19.452], [5.807, 0.042, 19.454], [1.937, 0.042, 19.454], [0.002, 5.872, 19.46], [3.872, 5.871, 19.466], [5.807, 7.69, 19.454], [1.936, 7.69, 19.455], [0.002, 1.86, 19.46], [3.872, 1.861, 19.466], [5.816, 5.701, 21.473], [1.931, 5.701, 21.472], [0.004, 11.482, 21.489], [3.874, 11.499, 21.502], [0.004, 3.865, 21.478], [3.873, 3.865, 21.477], [1.945, 9.669, 21.484], [5.802, 9.668, 21.484], [5.817, 2.029, 21.474], [1.931, 2.028, 21.473], [0.004, 7.854, 21.49], [3.873, 7.838, 21.503]]}, "structure_relaxed_in_r2scan": {"lattice_angstrom": [[7.738, 0.0, 0.0], [0.0, 11.608, 0.0], [1.937, 1.931, 37.522]], "species": ["Al", "Al", "Al", "Al", "Al", "Al", "Al", "Al", "Al", "Al", "Al", "Al", "Ti", "Ti", "Ti", "Ti", "Ti", "Ti", "Ti", "Ti", "Al", "Ti", "Al", "Al", "P", "P", "P", "P", "P", "P", "Al", "Al", "Al", "Al", "Al", "Al", "P", "P", "P", "P", "P", "P", "Al", "Al", "Al", "Al", "Al", "Al", "P", "P", "P", "P", "P", "P", "Al", "Al", "Al", "Al", "Al", "Al", "P", "P", "P", "P", "P", "P", "Al", "Al", "Al", "Al", "Al", "Al", "P", "P", "P", "P", "P", "P", "Al", "Al", "Al", "Al", "Al", "Al", "P", "P", "P", "P", "P", "P", "Al", "Al", "Al", "Al", "Al", "Al", "P", "P", "P", "P", "P", "P", "Al", "Al", "Al", "Al", "Al", "Al", "P", "P", "P", "P", "P", "P", "Al", "Al", "Al", "Al", "Al", "Al", "P", "P", "P", "P", "P", "P", "Al", "Al", "Ti", "Ti", "Ti", "Ti", "Ti", "Ti", "Ti", "Ti", "Al", "P", "Al", "Al", "Al", "Al", "Al", "Al", "Al", "Al", "Al", "Al", "Al", "Al", "Ti", "Ti", "Ti", "Ti", "Al", "Al", "Al", "Al", "Ti", "Ti", "Ti", "Ti", "Al", "Al", "Al", "Al", "Al", "Al", "Al", "Al", "Al", "Al", "Al", "Al", "Ti", "Ti", "Ti", "Ti", "Al", "Al", "Al", "Al", "Ti", "Ti", "Ti", "Ti"], "cartesian_positions_angstrom": [[3.865, 5.731, -14.013], [0.004, 5.731, -14.013], [0.004, 9.746, -14.014], [3.866, 9.746, -14.014], [5.804, 3.899, -14.04], [5.804, 11.578, -14.04], [0.058, 1.935, -13.988], [3.81, 1.935, -13.988], [1.934, 3.847, -13.955], [5.804, 7.738, -13.952], [1.934, 11.63, -13.955], [1.935, 7.738, -13.942], [3.942, 3.784, -12.02], [7.665, 3.784, -12.02], [3.942, 0.084, -12.021], [7.666, 0.084, -12.021], [5.804, 5.886, -12.016], [5.804, 9.591, -12.016], [1.935, 9.645, -12.02], [1.935, 5.832, -12.02], [5.804, 1.934, -12.037], [1.935, 1.935, -11.797], [3.835, 7.738, -11.816], [0.034, 7.738, -11.816], [-0.009, 5.684, -10.32], [3.878, 9.792, -10.32], [-0.009, 9.792, -10.32], [3.878, 5.684, -10.32], [3.898, 1.934, -10.24], [7.71, 1.934, -10.239], [1.935, 5.808, -8.922], [5.804, 5.804, -8.909], [1.934, 9.67, -8.922], [5.804, 9.674, -8.909], [5.804, 1.935, -8.844], [1.935, 1.935, -8.854], [1.934, 7.739, -7.558], [5.803, 7.739, -7.552], [5.804, 3.89, -7.518], [1.934, 3.89, -7.531], [5.803, 11.588, -7.519], [1.934, 11.587, -7.531], [3.867, -0.007, -6.158], [3.867, 3.876, -6.158], [3.868, 7.738, -6.168], [0.002, -0.007, -6.158], [0.002, 3.876, -6.158], [-0.0, 7.738, -6.168], [3.869, 1.935, -4.788], [3.869, 5.804, -4.788], [3.869, 9.673, -4.788], [0.0, 1.935, -4.788], [0.0, 5.804, -4.788], [0.0, 9.673, -4.788], [5.804, 9.673, -3.42], [5.804, 1.935, -3.42], [5.804, 5.804, -3.42], [1.935, 9.673, -3.42], [1.935, 1.935, -3.42], [1.935, 5.804, -3.42], [5.804, 11.608, -2.052], [5.804, 3.869, -2.052], [5.804, 7.738, -2.052], [1.935, 11.608, -2.052], [1.935, 3.869, -2.052], [1.935, 7.738, -2.052], [0.0, 7.738, -0.684], [0.0, 0.0, -0.684], [0.0, 3.869, -0.684], [3.869, 7.738, -0.684], [3.869, 0.0, -0.684], [3.869, 3.869, -0.684], [0.0, 9.673, 0.684], [0.0, 1.935, 0.684], [0.0, 5.804, 0.684], [3.869, 9.673, 0.684], [3.869, 1.935, 0.684], [3.869, 5.804, 0.684], [1.935, 5.804, 2.052], [1.935, 9.673, 2.052], [1.935, 1.935, 2.052], [5.804, 5.804, 2.052], [5.804, 9.673, 2.052], [5.804, 1.935, 2.052], [1.935, 7.738, 3.42], [1.935, 11.608, 3.42], [1.935, 3.869, 3.42], [5.804, 7.738, 3.42], [5.804, 11.608, 3.42], [5.804, 3.869, 3.42], [3.869, 3.869, 4.788], [3.869, 7.738, 4.788], [3.869, 0.0, 4.788], [7.738, 3.869, 4.788], [7.738, 7.738, 4.788], [7.738, 0.0, 4.788], [3.87, 5.803, 6.168], [3.87, 9.673, 6.164], [3.869, 1.935, 6.168], [7.738, 5.801, 6.163], [7.739, 9.673, 6.137], [7.738, 1.937, 6.163], [1.917, 9.672, 7.516], [5.822, 9.672, 7.516], [5.806, 1.953, 7.546], [1.932, 1.953, 7.546], [1.932, 5.783, 7.546], [5.807, 5.783, 7.546], [5.828, 7.747, 8.891], [1.913, 7.747, 8.891], [5.826, 11.596, 8.891], [1.912, 11.596, 8.891], [1.944, 3.868, 8.943], [5.794, 3.868, 8.944], [3.871, 7.751, 10.201], [3.869, 11.591, 10.203], [7.738, 0.041, 10.281], [0.002, 7.692, 10.281], [7.738, 3.867, 10.307], [3.869, 3.867, 10.364], [3.871, 9.67, 11.627], [3.871, 5.899, 11.605], [0.002, 9.67, 11.648], [3.871, 1.835, 11.606], [0.001, 5.79, 11.766], [0.002, 1.942, 11.766], [1.937, 9.67, 13.277], [5.804, 9.67, 13.277], [3.871, 11.541, 13.387], [3.87, 7.8, 13.387], [0.001, 11.558, 13.367], [0.001, 7.781, 13.367], [2.085, 5.602, 13.368], [2.085, 2.131, 13.369], [5.656, 5.602, 13.368], [5.656, 2.131, 13.37], [0.001, 3.866, 13.422], [3.871, 3.866, 13.665], [1.934, 7.665, 15.339], [5.807, 7.665, 15.339], [1.934, 0.067, 15.339], [5.807, 0.067, 15.339], [0.002, 9.67, 15.349], [3.871, 9.67, 15.359], [0.002, 5.857, 15.402], [0.001, 1.874, 15.402], [3.871, 5.861, 15.467], [3.871, 1.87, 15.467], [5.83, 3.866, 15.483], [1.911, 3.866, 15.483], [5.798, 5.713, 17.444], [1.944, 5.713, 17.444], [0.002, 11.506, 17.371], [3.871, 11.488, 17.388], [0.002, 3.866, 17.474], [3.871, 3.866, 17.473], [1.929, 9.669, 17.4], [5.814, 9.669, 17.4], [5.798, 2.018, 17.444], [1.944, 2.018, 17.444], [0.002, 7.832, 17.371], [3.871, 7.851, 17.388], [5.806, 3.865, 19.471], [1.936, 3.865, 19.471], [0.002, 9.669, 19.443], [3.871, 9.669, 19.456], [5.804, 0.036, 19.453], [1.939, 0.036, 19.453], [0.002, 5.874, 19.46], [3.871, 5.871, 19.467], [5.804, 7.694, 19.453], [1.939, 7.694, 19.453], [0.002, 1.856, 19.46], [3.871, 1.86, 19.467], [5.815, 5.706, 21.485], [1.928, 5.706, 21.485], [0.002, 11.484, 21.502], [3.871, 11.506, 21.528], [0.002, 3.865, 21.491], [3.871, 3.865, 21.491], [1.948, 9.669, 21.496], [5.795, 9.669, 21.496], [5.815, 2.024, 21.485], [1.928, 2.024, 21.485], [0.002, 7.854, 21.502], [3.871, 7.832, 21.528]]}}, {"contact_face": "(010)", "contact_strains_percent": [-1.1, -3.0], "area_angstrom2": 59.9, "formula": "Al68P36Ti20", "electron_barrier_eV": 0.51, "hole_barrier_eV": 1.75, "interface_energy_J_per_m2": 1.05, "rough_electron_barriers_at_the_semiconductors_upper_and_lower_faces_from_the_field_in_its_middle_eV": [0.27, 0.75], "k_mesh": [4, 4, 1], "largest_force_eV_per_angstrom": 0.05, "relaxation_settled": true, "thickest_mixed_layer_angstrom": 0.0, "contact_atoms": 56, "contact_atoms_over_3.6_angstrom_from_the_semiconductors": 40, "structure_from_the_learned_potential": {"lattice_angstrom": [[7.738, 0.0, 0.0], [0.0, 7.738, 0.0], [-3.854, -3.874, 37.519]], "species": ["Al", "Al", "Al", "Al", "Al", "Al", "Al", "Al", "Ti", "Ti", "Ti", "Ti", "Al", "Al", "Al", "Al", "P", "P", "P", "P", "Al", "Al", "Al", "Al", "P", "P", "P", "P", "Al", "Al", "Al", "Al", "P", "P", "P", "P", "Al", "Al", "Al", "Al", "P", "P", "P", "P", "Al", "Al", "Al", "Al", "P", "P", "P", "P", "Al", "Al", "Al", "Al", "P", "P", "P", "P", "Al", "Al", "Al", "Al", "P", "P", "P", "P", "Al", "Al", "Al", "Al", "P", "P", "P", "P", "Al", "Al", "Al", "Al", "P", "P", "P", "P", "Ti", "Ti", "Ti", "Ti", "Al", "Al", "Al", "Al", "Ti", "Ti", "Al", "Ti", "Al", "Ti", "Al", "Al", "Al", "Al", "Al", "Al", "Al", "Al", "Al", "Al", "Ti", "Ti", "Ti", "Ti", "Al", "Al", "Al", "Al", "Al", "Al", "Al", "Al", "Ti", "Ti", "Ti", "Ti"], "cartesian_positions_angstrom": [[3.868, 5.802, -14.086], [-0.002, 1.933, -14.086], [-0.001, 5.802, -14.086], [3.868, 1.933, -14.086], [5.803, 7.737, -14.056], [1.933, 7.737, -14.056], [1.933, 3.868, -14.056], [5.803, 3.868, -14.056], [0.001, 7.738, -12.139], [3.87, 7.738, -12.139], [3.87, 3.869, -12.139], [0.001, 3.869, -12.139], [5.804, 5.805, -11.995], [5.804, 1.936, -11.995], [1.934, 5.805, -11.995], [1.934, 1.936, -11.996], [3.868, 1.936, -10.347], [3.869, 5.805, -10.346], [-0.0, 5.805, -10.347], [-0.0, 1.936, -10.347], [5.803, 1.937, -8.89], [1.934, 1.937, -8.89], [5.802, 5.806, -8.89], [1.934, 5.806, -8.89], [5.803, 3.871, -7.536], [5.803, 0.002, -7.536], [1.937, 0.002, -7.534], [1.937, 3.872, -7.534], [3.871, 3.87, -6.153], [3.871, 0.001, -6.153], [-0.001, 3.87, -6.154], [-0.0, 0.0, -6.154], [3.869, 5.804, -4.788], [3.869, 1.935, -4.788], [0.0, 5.804, -4.788], [0.0, 1.935, -4.788], [5.804, 1.935, -3.42], [5.804, 5.804, -3.42], [1.935, 1.935, -3.42], [1.935, 5.804, -3.42], [5.804, 3.869, -2.052], [5.804, 0.0, -2.052], [1.935, 3.869, -2.052], [1.935, 0.0, -2.052], [0.0, 0.0, -0.684], [0.0, 3.869, -0.684], [3.869, 0.0, -0.684], [3.869, 3.869, -0.684], [0.0, 1.935, 0.684], [0.0, 5.804, 0.684], [3.869, 1.935, 0.684], [3.869, 5.804, 0.684], [1.935, 5.804, 2.052], [1.935, 1.935, 2.052], [5.804, 5.804, 2.052], [5.804, 1.935, 2.052], [1.935, 0.0, 3.42], [1.935, 3.869, 3.42], [5.804, 0.0, 3.42], [5.804, 3.869, 3.42], [3.869, 3.869, 4.788], [3.869, 0.0, 4.788], [7.738, 3.869, 4.788], [7.738, 0.0, 4.788], [3.869, 5.804, 6.172], [3.869, 1.934, 6.172], [7.738, 5.804, 6.171], [7.738, 1.934, 6.171], [1.934, 1.934, 7.52], [5.804, 1.934, 7.52], [1.934, 5.803, 7.52], [5.804, 5.803, 7.52], [5.802, 3.868, 8.912], [1.933, 7.738, 8.912], [1.933, 3.868, 8.912], [5.802, 7.738, 8.912], [3.868, 3.867, 10.232], [3.868, 7.736, 10.232], [7.737, 3.867, 10.232], [7.737, 7.736, 10.232], [3.882, 5.801, 11.654], [3.882, 1.932, 11.655], [0.013, 1.932, 11.654], [0.013, 5.801, 11.654], [3.877, 3.863, 13.248], [0.008, 7.732, 13.248], [0.008, 3.863, 13.248], [3.877, 7.732, 13.248], [1.944, 1.929, 13.342], [1.944, 5.798, 13.342], [5.813, 1.929, 13.341], [5.813, 5.798, 13.342], [1.943, 7.732, 15.374], [5.813, 3.863, 15.374], [3.877, 1.929, 15.3], [1.943, 3.863, 15.374], [3.877, 5.799, 15.3], [5.813, 7.732, 15.374], [0.008, 1.929, 15.3], [0.008, 5.799, 15.3], [1.944, 5.799, 17.342], [1.944, 1.93, 17.342], [5.813, 5.799, 17.342], [5.813, 1.93, 17.342], [0.009, 7.734, 17.338], [0.009, 3.865, 17.338], [3.878, 7.734, 17.338], [3.878, 3.865, 17.338], [1.945, 7.733, 19.256], [1.945, 3.863, 19.256], [5.814, 7.733, 19.256], [5.814, 3.863, 19.256], [0.01, 5.799, 19.44], [0.01, 1.929, 19.44], [3.88, 5.799, 19.44], [3.88, 1.929, 19.44], [1.947, 5.798, 21.345], [1.947, 1.929, 21.345], [5.816, 5.798, 21.345], [5.816, 1.929, 21.345], [0.013, 7.733, 21.529], [0.013, 3.863, 21.529], [3.882, 7.733, 21.529], [3.882, 3.863, 21.529]]}, "structure_relaxed_in_r2scan": {"lattice_angstrom": [[7.738, 0.0, 0.0], [0.0, 7.738, 0.0], [-3.857, -3.875, 37.547]], "species": ["Al", "Al", "Al", "Al", "Al", "Al", "Al", "Al", "Ti", "Ti", "Ti", "Ti", "Al", "Al", "Al", "Al", "P", "P", "P", "P", "Al", "Al", "Al", "Al", "P", "P", "P", "P", "Al", "Al", "Al", "Al", "P", "P", "P", "P", "Al", "Al", "Al", "Al", "P", "P", "P", "P", "Al", "Al", "Al", "Al", "P", "P", "P", "P", "Al", "Al", "Al", "Al", "P", "P", "P", "P", "Al", "Al", "Al", "Al", "P", "P", "P", "P", "Al", "Al", "Al", "Al", "P", "P", "P", "P", "Al", "Al", "Al", "Al", "P", "P", "P", "P", "Ti", "Ti", "Ti", "Ti", "Al", "Al", "Al", "Al", "Ti", "Ti", "Al", "Ti", "Al", "Ti", "Al", "Al", "Al", "Al", "Al", "Al", "Al", "Al", "Al", "Al", "Ti", "Ti", "Ti", "Ti", "Al", "Al", "Al", "Al", "Al", "Al", "Al", "Al", "Ti", "Ti", "Ti", "Ti"], "cartesian_positions_angstrom": [[3.868, 5.804, -14.11], [-0.001, 1.935, -14.11], [-0.001, 5.804, -14.11], [3.868, 1.935, -14.11], [5.803, 7.738, -14.083], [1.934, 7.738, -14.083], [1.934, 3.869, -14.083], [5.803, 3.869, -14.083], [-0.0, 7.739, -12.18], [3.869, 7.738, -12.18], [3.869, 3.869, -12.18], [-0.0, 3.869, -12.18], [5.804, 5.804, -12.034], [5.804, 1.935, -12.034], [1.934, 5.804, -12.034], [1.934, 1.935, -12.034], [3.869, 1.934, -10.35], [3.869, 5.804, -10.35], [-0.0, 5.804, -10.35], [-0.0, 1.934, -10.35], [5.803, 1.935, -8.898], [1.934, 1.935, -8.898], [5.803, 5.804, -8.898], [1.934, 5.804, -8.898], [5.804, 3.87, -7.531], [5.804, 0.001, -7.531], [1.934, 0.001, -7.532], [1.934, 3.87, -7.532], [3.869, 3.869, -6.165], [3.869, 0.0, -6.165], [0.0, 3.869, -6.164], [0.0, -0.0, -6.164], [3.869, 5.804, -4.788], [3.869, 1.935, -4.788], [0.0, 5.804, -4.788], [0.0, 1.935, -4.788], [5.804, 1.935, -3.42], [5.804, 5.804, -3.42], [1.935, 1.935, -3.42], [1.935, 5.804, -3.42], [5.804, 3.869, -2.052], [5.804, 0.0, -2.052], [1.935, 3.869, -2.052], [1.935, 0.0, -2.052], [0.0, 0.0, -0.684], [0.0, 3.869, -0.684], [3.869, 0.0, -0.684], [3.869, 3.869, -0.684], [0.0, 1.935, 0.684], [0.0, 5.804, 0.684], [3.869, 1.935, 0.684], [3.869, 5.804, 0.684], [1.935, 5.804, 2.052], [1.935, 1.935, 2.052], [5.804, 5.804, 2.052], [5.804, 1.935, 2.052], [1.935, 0.0, 3.42], [1.935, 3.869, 3.42], [5.804, 0.0, 3.42], [5.804, 3.869, 3.42], [3.869, 3.869, 4.788], [3.869, 0.0, 4.788], [7.738, 3.869, 4.788], [7.738, 0.0, 4.788], [3.87, 5.804, 6.164], [3.87, 1.934, 6.164], [7.74, 5.804, 6.164], [7.74, 1.934, 6.164], [1.936, 1.933, 7.533], [5.805, 1.933, 7.533], [1.936, 5.802, 7.533], [5.805, 5.802, 7.533], [5.806, 3.867, 8.909], [1.936, 7.736, 8.909], [1.936, 3.867, 8.909], [5.806, 7.736, 8.909], [3.871, 3.866, 10.261], [3.871, 7.735, 10.261], [7.74, 3.866, 10.261], [7.74, 7.735, 10.261], [3.879, 5.8, 11.628], [3.879, 1.93, 11.629], [0.009, 1.93, 11.629], [0.009, 5.8, 11.629], [3.878, 3.864, 13.24], [0.009, 7.734, 13.24], [0.009, 3.864, 13.24], [3.878, 7.734, 13.24], [1.944, 1.93, 13.32], [1.944, 5.799, 13.32], [5.813, 1.93, 13.32], [5.813, 5.799, 13.32], [1.944, 7.733, 15.4], [5.813, 3.864, 15.4], [3.878, 1.929, 15.281], [1.944, 3.864, 15.4], [3.878, 5.799, 15.281], [5.813, 7.733, 15.4], [0.009, 1.929, 15.281], [0.009, 5.799, 15.281], [1.944, 5.798, 17.35], [1.944, 1.929, 17.35], [5.814, 5.798, 17.35], [5.814, 1.929, 17.35], [0.01, 7.733, 17.357], [0.01, 3.864, 17.357], [3.879, 7.733, 17.357], [3.879, 3.864, 17.357], [1.945, 7.733, 19.251], [1.945, 3.864, 19.251], [5.814, 7.733, 19.251], [5.814, 3.864, 19.251], [0.011, 5.798, 19.449], [0.011, 1.929, 19.449], [3.88, 5.798, 19.449], [3.88, 1.929, 19.449], [1.946, 5.798, 21.36], [1.946, 1.929, 21.36], [5.815, 5.798, 21.36], [5.815, 1.929, 21.36], [0.011, 7.733, 21.528], [0.011, 3.864, 21.528], [3.88, 7.733, 21.528], [3.88, 3.864, 21.528]]}}], "notes_on_the_results": {"notes": ["the search could add or remove atoms at the chemical potentials given, as if from a reservoir, and the interface energy includes what that gained; had the two crystals been their only source, with pure elements left over, the same cells would give 1.53 J/m², or less if those elements reacted in turn"]}, "run_times": ["structure search with the learned potential PET-MAD, 4 runs (124 to 186 atoms): 595 to 770 s each on 16 vCPUs (AMD EPYC, Intel Xeon).", "r²SCAN relaxation in our DFT code, 2 runs (124 to 186 atoms): 59 to 98 s each on 16 vCPUs (AMD EPYC).", "r²SCAN single point in our DFT code (186 atoms): 403 s on 16 vCPUs (AMD EPYC).", "r²SCAN single point in our DFT code (124 atoms): 66 s on 16 vCPUs (AMD EPYC)."]}